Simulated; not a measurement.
{"formula": "HfCrAl5", "space_group": "P4/mmm", "property": "magnetocrystalline anisotropy and orbital moments", "method": {"name": "r²SCAN with spin–orbit coupling, in the projected form, by second variation, summed by tetrahedra", "program": "dft", "known_error": "On 20 ferromagnetic metals in our tests, given their measured structures and orders, it had the measured easy direction for 16 and the anisotropy constant within a factor of two for 10, but another order can reverse its sign. r²SCAN has no unique form for spins that can tilt. On 60 random magnets with small cells, in the DFT code but with smearing, older PAW data and coarser k-meshes, the spin–orbit part in its multicollinear form, which we trust less, differed from the projected form's by a median of 21%, and had the other sign for 6. In the projected form, second variation came within 10% of self-consistent runs for 56 of the 58 of those that had both."}, "notes": ["With so heavy an element, second variation can be a third off a self-consistent result.", "The anisotropy is for 0 K, and includes the dipolar energy. We haven't tested the orbital moments against measurements.", "An element's sites are numbered as they come in the structure.", "The remaining notes are on the crystal's structure and ground state.", "r²SCAN puts the magnetic metals Cr, Fe and Co too low in energy beside many of their compounds, so one that has been made can seem unstable, most of all where that element is among its competing phases.", "r²SCAN can give a metal moments that are too large, or that the real one lacks, and can choose the wrong order."], "structure": {"cell": {"a": 4.193, "c": 6.779}, "sites": [["Hf", "1a", 0, 0, 0], ["Cr", "1b", 0, 0, 0.5], ["Al", "1c", 0.5, 0.5, 0], ["Al", "4i", 0, 0.5, 0.2931]], "relaxed_in": "r²SCAN", "starting_structure": "a guess, made by putting other elements into a known structure and scaling its cell"}, "values": {"anisotropy_constant_MJ_per_m3": -0.21, "anisotropy_energy_meV_per_magnetic_atom": -0.15, "easy_plane_at_right_angles_to": "c", "direction_is_clear_of_the_k_point_error": true, "field_that_turns_it_out_of_the_plane_T": 2.0, "spin_magnetisation_T": 0.26, "orbital_moments_μB": {"spins along c": {"Hf": -0.006, "Cr": -0.007}, "spins along a": {"Hf": 0.002, "Cr": 0.011}}}, "ground_state": {"method": "r²SCAN", "program": "dft", "energy_above_hull_meV_per_atom": 124, "magnetic_order": "ferromagnetic"}, "notes_on_the_results": {"notes": ["Spin–orbit coupling is added to the collinear state by second variation. In r²SCAN the spin moments within atomic spheres are Hf −0.07, Cr 2.63, Al1 0.03 μB.", "The spins lie in the plane at right angles to c. Along c they cost 0.153 meV per magnetic atom more, so K = −0.206 MJ/m³, to within about 0.035 from the k-points and how they are summed.", "In meV per magnetic atom, the energy along a less that along c is made of −0.108 from spin–orbit coupling in second variation with smearing, −0.025 from removing the smearing and −0.020 from the dipolar fields between the atoms (without a sample's shape). Half the change in each element's spin–orbit energy is Hf −0.177, Cr +0.050, Al +0.010. That splits what two elements cause together equally between them, and would add up to the first part if second order were exact.", "Orbital moments are means over a site's atoms, projected on orthogonalised (Löwdin) atomic orbitals, in second variation, and positive where parallel to the atom's spin.", "As a magnet it has no easy axis, and so no magnetic hardness.", "The dipolar part is summed over the spin density of the run without spin–orbit coupling. It leaves out each atom's field on itself, taking an atom to be all the points that lie nearest to it. With touching spheres as the atoms, it would be −0.022 meV per magnetic atom, in place of −0.020.", "In its projected form, r²SCAN sees the spin density only along the direction that is being tested, so a tilt of the spins away from that direction has no exchange field.", "The finest k-mesh has 3,456 points. The directions' energies are summed on it by tetrahedra, which have no smearing but converge more slowly with the k-mesh. The density, the spin and orbital moments and the elements' shares have a Gaussian smearing of 0.1 eV. The PAW data and the cutoff, of 528 eV, are the defaults of the DFT code."]}, "run_times": {"this_property": ["r²SCAN single point (7 atoms, 432 k-points, spin-polarised): 25 s on 4 vCPUs (Intel Xeon).", "NumPy and SciPy, dipolar sum over the spin density: 5 s on 4 vCPUs (Intel Xeon).", "r²SCAN single point with force-theorem magnetic anisotropy, continued from the converged state (7 atoms, 432 k-points, 3,456-point k-mesh for the non-self-consistent bands, spin-polarised): 3.0 min on 4 vCPUs (Intel Xeon).", "Together these used 14 vCPU-minutes."]}}